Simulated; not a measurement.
{"formula": "La3CrWO6S3", "space_group": "P6_3/m", "property": "Bader charges", "method": {"name": "r²SCAN, with Bader's analysis of the density", "program": "our DFT code", "known_error": "In our tests on over 100 crystals, our DFT code's and VASP's mean charges of an element differed by 0.01 e in the median, and by about 0.3 e at most, in perchlorates, where our DFT code's match a calculation with all the electrons."}, "notes": ["A Bader charge is not an oxidation state: in a salt it's usually smaller, and in an alloy it also counts how the atoms share the space.", "Our own script averages the atoms' charges, and gives any maximum of the density on a bond between two like atoms of a non-metal or metalloid to those atoms.", "The values leave out spin–orbit coupling.", "The remaining notes are on the crystal's structure and ground state.", "r²SCAN can choose the wrong magnetic order, or give one to a crystal that really has none."], "caution": "The crystal's structure or ground state is in some doubt; see the notes after the results.", "structure": {"cell": {"a": 9.455, "c": 5.553}, "sites": [["La", "6h", 0.4081, 0.0889, 0.25], ["Cr", "2b", 0, 0, 0], ["W", "2c", "1/3", "2/3", 0.25], ["O", "12i", 0.1631, 0.5284, 0.0265], ["S", "6h", 0.0442, 0.8199, 0.25]], "relaxed_in": "r²SCAN", "starting_structure": "a calculated one from the Materials Project"}, "values": {"mean_charges_e": {"La": 2.15, "Cr": 1.36, "W": 3.06, "O": -1.24, "S": -1.14}, "mean_basin_volumes_Å3": {"La": 18.1, "Cr": 9.0, "W": 9.2, "O": 12.4, "S": 22.7}}, "ground_state": {"method": "r²SCAN", "program": "our DFT code", "energy_above_hull_meV_per_atom": 0, "magnetic_order": "antiferromagnetic"}, "notes_on_the_results": {"notes": ["The remaining notes are on the crystal's structure and ground state.", "Without a U, the gap in r²SCAN of a compound with moments on an open d shell can be several times too narrow."]}, "run_times": {"this_property": ["Our DFT code, r²SCAN single point with Bader charges (28 atoms, 112 k-points, spin-polarised): 45 s on 16 vCPUs (AMD EPYC)."]}}